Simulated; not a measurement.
{"formula": "SrZr4(PO4)6", "space_group": "R-3", "property": "core-level shift in X-ray photoemission", "of": {"line": "P 2p", "reference": "CoP, in space group 62"}, "method": {"name": "r²SCAN without spin–orbit coupling, with a core electron taken out of one atom in a supercell of 35 atoms, and the valence electrons relaxed (ΔSCF). Our own script subtracts the reference crystal's result", "program": "VASP 6.6.1, with our DFT code and pydefect 0.10.1 for a charged supercell's images", "known_error": "In our tests on 16 lines of oxides with a gap, 11 shifts were 0.4 to 1.5 eV above the measured ones, by 1.1 on average, and the others, which were Ti's and those of the narrow-gap Bi₂O₂Se, were up to 0.8 below them."}, "notes": ["The hole leaves the supercell charged. The screening part includes a correction of +0.90 eV for its periodic images, with the electrons' permittivity of 2.9 that our DFT code gives in r²SCAN.", "Where P is bonded to oxygen or fluorine, as here, its line is less sure than usual. In our tests on oxides, a second code's shifts differed from VASP's by 0.3 to 0.5 eV.", "Counted from the valence band's top, as the known error's measurements of such crystals are too, a shift tells as much of that top as of the atom's charge. Counted from the Fermi level, as most spectra are, the line would lie higher by up to that top's real distance from the conduction band. The top is r²SCAN's, whose error differs between kinds of state, so a small shift between two crystals with unlike tops may be the functional's.", "A positive shift is a higher binding energy than the reference's. The initial-state part is from the level's depth in the ground state, and the screening part is positive where the hole is screened less well than in the reference. Satellites, vibrations and surfaces are left out.", "The level's depth is from the crystal's own cell, and the screening part from two runs of the supercell with the same settings, with the hole and without. There the hole's atom is a species of its own, and the others may have softer PAW files.", "The reference was calculated at its measured structure.", "The remaining notes are on the crystal's structure and ground state.", "The gap in r²SCAN is typically 20 to 30% too narrow, by our tests."], "structure": {"cell": {"a": 8.738, "c": 23.458}, "sites": [["Sr", "3a", 0, 0, 0], ["Zr", "6c", 0, 0, 0.1496], ["Zr", "6c", 0, 0, 0.3559], ["P", "18f", 0.0083, 0.2907, 0.7476], ["O", "18f", 0.0025, 0.1822, 0.0881], ["O", "18f", 0.0035, 0.8086, 0.1972], ["O", "18f", 0.0568, 0.2201, 0.4029], ["O", "18f", 0.0652, 0.2187, 0.6975]], "relaxed_in": "r²SCAN", "starting_structure": "a calculated one from the Materials Project"}, "values": {"binding_energy_from_the_valence_band_top_eV": 130.91, "binding_energy_shift_eV": 1.41, "initial_state_part_eV": -1.33, "screening_part_eV": 2.75, "counted_from": "the valence band's top", "reference_counted_from": "the Fermi level"}, "ground_state": {"method": "r²SCAN", "program": "our DFT code", "energy_above_hull_meV_per_atom": 0, "magnetic_order": "none"}, "run_times": {"this_property": ["Our DFT code, r²SCAN DFPT permittivity and Born charges with their ground state (35 atoms, 25 k-points, further k-points of its own for the field's response): 26 s on 16 vCPUs (AMD EPYC).", "pydefect, image-charge correction: 3 s on 4 vCPUs (AMD EPYC).", "Its runs, timed or not, include those on its reference."]}}